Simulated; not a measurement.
{"formula": "Bi12GeO20", "space_group": "I23", "property": "refractive index and optical absorption", "method": {"name": "r²SCAN with spin–orbit coupling, by independent particles, with the shift that would give HSE06's gap without the coupling, and without excitons, local fields or phonons", "program": "dft", "known_error": "In our tests it missed 15 measured gaps of compounds of Tl, Pb or Bi by 0.4 eV on average, mostly too low, and eight refractive indices were 4% too high."}, "notes": ["Each transition is smeared by 0.1 eV, which limits how well an onset is placed.", "The remaining notes are on the crystal's structure and ground state.", "With spin–orbit coupling a gap in r²SCAN is usually too narrow, so it needn't be nearer the real one than the gap without."], "caution": "The crystal's structure or ground state is in some doubt; see the notes after the results.", "structure": {"cell": {"a": 10.191}, "sites": [["Bi", "24f", 0.0165, 0.1762, 0.6813], ["Ge", "2a", 0, 0, 0], ["O", "8c", 0.1003, 0.1003, 0.1003], ["O", "8c", 0.3049, 0.3049, 0.3049], ["O", "24f", 0.0127, 0.3663, 0.2515]], "relaxed_in": "r²SCAN", "starting_structure": "a measured one from the Crystallography Open Database"}, "values": {"refractive_index_at_long_wavelengths": 2.37, "electronic_permittivity": 5.63, "refractive_index_at_589_nm": 2.49, "abbe_number": 15, "onset_of_direct_absorption_at_1_per_μm_eV": 3.54, "onset_above_band_gap_eV": 0.24, "onset_of_direct_absorption_at_10_per_μm_eV": 3.8, "direct_absorption_at_589_nm_per_μm": 0, "efficiency_of_an_ideal_solar_cell_0.5_μm_thick_by_direct_absorption_percent": 1.0}, "measured": ["The measured band gap is 3.25 eV, at an unstated temperature, taken here to be of the form with space group I23 (quoted by Matusevich, thesis, 2011).", "A measured gap includes the effects of vibrations and of spin–orbit coupling, which usually narrow it, and an optical one is lower again by the exciton's binding. Where the gap is indirect, a value that isn't said to be direct or indirect may be the lowest direct gap.", "Measured: refractive index 2.54 (single crystal, at 660 nm).", "Measured: refractive index 2.5476 (sillenite, single crystal, at 632.8 nm)."], "ground_state": {"method": "r²SCAN", "program": "dft", "energy_above_hull_meV_per_atom": 0, "magnetic_order": "none"}, "notes_on_the_results": {"notes": ["Every transition is moved up by 0.69 eV, which without the coupling would make the least direct gap 3.97 eV, as in HSE06. The coupling narrows r²SCAN's least direct gap by 0.43 eV, to 2.85 eV, which the shift makes 3.54 eV. It narrows r²SCAN's band gap by 0.33 eV, and the same change turns the 3.62 eV in HSE06 into 3.30 eV.", "Up to 11 eV, the mean ε₂, smoothed, has a peak of 7.4 at 5.6 eV.", "Without the coupling, by the same functional and shift, absorption would reach 1 per μm at 3.97 eV, which is 0.35 eV above its band gap of 3.62 eV; the index at 589 nm would be 2.42; the Abbe number would be 18.7; a film's efficiency would be 0.0%.", "The remaining notes are on the crystal's structure and ground state.", "The ground state's band edges weren't searched for again with spin–orbit coupling, so its gap with that may be too wide.", "Without spin–orbit coupling, a wide gap in r²SCAN of an oxide of Bi is typically within about 10% of the measured edge of absorption."]}, "run_times": {"this_property": ["r²SCAN single point (33 atoms, 5×5×5 k-mesh): 21 s on 16 vCPUs (Intel Xeon).", "HSE06 single point with band energies (33 atoms, 3×3×3 k-mesh, bands at 2 k-points): 3.3 min on 16 vCPUs (AMD EPYC).", "r²SCAN+SOC single point with band energies (33 atoms, 3×3×3 k-mesh, with a search for the band edges): 11 min on 16 vCPUs (AMD EPYC).", "r²SCAN+SOC single point with independent-particle optics (33 atoms, 4×4×4 k-mesh, 8×8×8 k-mesh for the optics, 216 empty bands): 25 min on 16 vCPUs (AMD EPYC).", "r²SCAN single point with independent-particle optics (33 atoms, 4×4×4 k-mesh, 8×8×8 k-mesh for the optics, 108 empty bands): 2.0 min on 16 vCPUs (AMD EPYC).", "r²SCAN single point with independent-particle optics (33 atoms, 32 k-points, 108 empty bands): 8.7 min on 4 vCPUs (AMD EPYC).", "Together these used 12 vCPU-hours."]}}